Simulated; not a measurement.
{"formula": "Pb2HgNpO8", "space_group": "Cmmm", "property": "orbital make-up of the electronic states", "method": {"name": "r²SCAN, with Löwdin's projections of the states", "program": "our DFT code", "known_error": "In our tests on 61 crystals, our DFT code and VASP agreed within 0.05 eV on a centre and 1 point on a share nine times in ten, but another choice of orbitals often changes a share by 10 to 60% of itself, and typically moves a centre by 0.1 eV, or by 0.3 for an early metal's d and 0.7 for a metal's p."}, "notes": ["Our DFT code projects the states on free atoms' orbitals, made orthogonal by Löwdin's method, and our own script averages over energy, so counts and shares are approximate.", "A shell's centre is the mean energy of the middle 80% of its filled states, over all its element's atoms, and its marks are the means around their 10% and 90% points. Its count includes its share of the bonds, so a formally empty shell has one too.", "What a shell has below the lowest energy that is counted, as in the 2s bands of N, O and F, is left out, so its count can be short.", "Energies are from the valence-band top, and states are counted down to −12 eV, or −17 for Pb 6s and Hg 5d. A shell may have gaps between its marks, so its centre is a mean and needn't be a level. Weight in a distant band can pull a mark far out, and the centre too.", "In reality the 5f states of Np are much changed by spin–orbit coupling and by correlation, which are left out, so their figures are only a rough guide.", "The shares of the highest filled and the lowest empty state are means over any states that are degenerate with them. Those within 0.3 eV can differ, since a flatter band nearby can outweigh that state.", "The rest of the states lies in shells that aren't named, such as most elements' outer s, or in no orbital, as between the atoms. Most metals' empty p shells aren't projected on, so their neighbours' counts and shares take in part of that weight.", "The d shell of Np is wide enough to take in part of the neighbours' states, so its weight in the filled states can be too high.", "These states are calculated without spin–orbit coupling, which would split Hg 5d and Pb 6p.", "The remaining notes are on the crystal's structure and ground state.", "A partly filled 5f shell has several states in r²SCAN, and a calculation can end in one that is up to 0.1 eV per atom above the lowest, with another gap and another ranking of the magnetic orders.", "The ground state's moments on neptunium are the spins alone, without the orbital moments that spin–orbit coupling brings. The real moments on neptunium, and their order, may be quite different, or they may vanish.", "r²SCAN puts the filled 5f levels of neptunium too high and the empty ones too low, so the real gap may be much wider than r²SCAN's, as it was by 1.5 to 2 eV in our tests of three dioxides.", "With spin–orbit coupling a gap in r²SCAN is usually too narrow, so it needn't be nearer the real one than the gap without.", "r²SCAN can choose the wrong magnetic order, or give one to a crystal that really has none."], "caution": "The crystal's structure or ground state is in some doubt; see the notes after the results.", "values": {"filled_shells": {"Pb 6s": {"electrons_per_atom": 1.0, "centre_eV": -7.34, "lower_mark_eV": -9.6, "upper_mark_eV": -4.9}, "Pb 6p": {"electrons_per_atom": 0.8, "centre_eV": -3.73, "lower_mark_eV": -5.3, "upper_mark_eV": -1.9}, "Hg 5d": {"electrons_per_atom": 9.9, "centre_eV": -4.99, "lower_mark_eV": -5.8, "upper_mark_eV": -2.1}, "Np 6d": {"electrons_per_atom": 1.6, "centre_eV": -3.63, "lower_mark_eV": -5.8, "upper_mark_eV": -2.0}, "Np 5f": {"electrons_per_atom": 3.6, "centre_eV": -1.58, "lower_mark_eV": -3.7, "upper_mark_eV": 0.0}, "O 2p": {"electrons_per_atom": 4.7, "centre_eV": -2.48, "lower_mark_eV": -5.3, "upper_mark_eV": -0.8}}, "shares_within_0.3_eV_of_the_valence_band_top_percent": {"Np 5f": 52, "O 2p": 35, "Hg 5d": 9, "the rest": 3}, "shares_within_0.3_eV_of_the_conduction_band_bottom_percent": {"O 2p": 27, "Pb 6s": 25, "Np 5f": 24, "Hg 5d": 1, "Pb 6p": 1, "the rest": 21}, "shares_of_the_highest_filled_state_percent": {"O 2p": 68, "Hg 5d": 20, "Np 5f": 7, "the rest": 5}, "shares_of_the_lowest_empty_state_percent": {"O 2p": 30, "Pb 6s": 24, "Np 5f": 13, "Hg 5d": 2, "the rest": 31}}, "structure": {"cell": {"a": 7.173, "b": 7.235, "c": 6.738}, "sites": [["Pb", "4k", 0, 0, 0.2489], ["Hg", "2b", 0.5, 0, 0], ["Np", "2c", 0.5, 0, 0.5], ["O", "4g", 0.1901, 0, 0], ["O", "4h", 0.1944, 0, 0.5], ["O", "8n", 0, 0.3043, 0.2882]], "relaxed_in": "r²SCAN", "starting_structure": "a calculated one from the Alexandria database"}, "ground_state": {"method": "r²SCAN", "program": "our DFT code", "energy_above_hull_meV_per_atom": 73, "magnetic_order": "antiferromagnetic", "kind_of_order_is_decided_in_this_method": false}, "notes_on_the_results": {"notes": ["The remaining notes are on the crystal's structure and ground state.", "The magnetic order is undecided, since the lowest states are too close to rank with confidence.", "The gap depends on the order: in r²SCAN and on the same k-points, another state, with a net moment of 1.0 μB per formula unit, has a gap that is 0.06 eV narrower."]}, "run_times": {"this_property": ["Our DFT code, r²SCAN single point with density of states (24 atoms, 90 k-points, 594-point k-mesh for the density of states, spin-polarised): 2.8 min on 16 vCPUs (Intel Xeon)."]}}